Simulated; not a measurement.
{"formula": "Cs2CeCd3F12", "space_group": "R-3m", "property": "relaxed structure and formation energy", "method": {"name": "r²SCAN", "program": "dft", "known_error": "On oxides and halides in our tests, it missed measured formation enthalpies by 0.07 eV per atom and volumes by 1% on average. Its competing phases and elements may have used any of our builds. Put on one zero, their energies agreed within 0.13 meV per atom in nine of ten, but about one magnetic run in fifty ended in another state."}, "notes": ["A learned potential took the relaxation's first steps, and DFT finished it. No distortion of lower symmetry was looked for, except any that an order of spins or orbitals brings, so the crystal may be unstable against one.", "The hull is built from a list of measured and predicted phases of these elements, in the same method. Most of those were relaxed by a learned potential and then loosely by DFT, which in a few left the potential's cell as it was.", "A label such as F1 counts that element's sites, in the structure's order.", "The formation energy is relative to bcc Cs, fcc Ce, hcp Cd and F₂ molecules.", "Our list of phases has no other structure of this formula, so none was compared.", "The gap of a halide in r²SCAN is typically 25 to 35% too narrow, by our tests."], "structure": {"cell": {"a": 7.966, "c": 20.972}, "sites": [["Cs", "6c", 0, 0, 0.4088], ["Ce", "3a", 0, 0, 0], ["Cd", "9d", 0.5, 0, 0.5], ["F", "18h", 0.1291, 0.8709, 0.9416], ["F", "18h", 0.1386, 0.8614, 0.1874]], "relaxed_in": "r²SCAN", "before_relaxation": {"source": "a calculated one from the Alexandria database", "space_group": "R-3m", "cell": {"a": 8.069, "c": 21.295}, "sites": [["Cs", "6c", 0, 0, 0.4067], ["Ce", "3a", 0, 0, 0], ["Cd", "9d", 0.5, 0, 0.5], ["F", "18h", 0.1281, 0.8719, 0.9422], ["F", "18h", 0.1388, 0.8612, 0.1891]]}}, "values": {"formation_energy_eV_per_atom": -2.973, "energy_above_hull_meV_per_atom": 93, "cohesive_energy_eV_per_atom": 4.03, "band_gap_eV": 1.17, "gap_is_direct": true, "least_direct_gap_eV": 1.17, "density_g_per_cm3": 4.2, "volume_Å3_per_atom": 21.34, "magnetic_order": "none", "dimensions_of_bonding": 3, "is_polar": false, "nearest_neighbours_Å": {"Ce–F": 2.16, "Cd–F": 2.18, "Cs–F": 3.07}, "neighbours": {"Cs": "6 F (3 at 3.07 and 3 at 3.57 Å) [9 more F at 3.98 to 4.03 Å]", "Ce": "6 F at 2.16 Å [CeF₆ octahedron]", "Cd": "6 F (4 at 2.18 and 2 at 2.33 Å) [CdF₆ octahedron, angles 81 to 99°]", "F1": "1 Ce at 2.16 Å and 1 Cd at 2.33 Å", "F2": "2 Cd at 2.18 Å (132° apart) and 2 Cs at 3.07 and 3.57 Å"}, "shortest_distances_of_other_pairs_Å": {"Cs–Cs": 3.82, "Cd–Cd": 3.98}, "lowest_mixture_of_other_formulas": [{"formula": "CsCeF5", "space_group": "P2_1/c", "share_of_atoms": 0.389, "formation_energy_eV_per_atom": -3.795, "structure_is_from": "the Materials Project"}, {"formula": "CdF2", "space_group": "Fm-3m", "share_of_atoms": 0.333, "formation_energy_eV_per_atom": -2.495, "structure_is_from": "the Materials Project"}, {"formula": "CsCdF3", "space_group": "Pm-3m", "share_of_atoms": 0.278, "formation_energy_eV_per_atom": -2.729, "structure_is_from": "the Materials Project"}], "energy_above_that_mixture_meV_per_atom": 93}, "notes_on_the_results": {"notes": ["Through its 6 F, Ce shares corners with 6 Cd. Through its 6 F, Cd shares corners with 2 Ce and 4 Cd (Cd–F–Cd 132°). That count leaves out Cs.", "No moments survive from a start with parallel spins.", "The band gap is direct, at Γ."]}, "run_times": {"relaxation_and_ground_state": ["The learned potential PET-MAD, first guess at the structure, which DFT may not use (18 atoms): 11 s on 4 vCPUs (AMD EPYC).", "r²SCAN single point, 2 runs (18 atoms): 25 s (3×3×3 k-mesh, spin-polarised) and 30 s (100 k-points) on 4 vCPUs (Intel Xeon).", "r²SCAN relaxation (18 atoms, 3×3×3 k-mesh, 5 steps): 33 s on 4 vCPUs (Intel Xeon).", "r²SCAN single point with band energies (18 atoms, 3×3×3 k-mesh, bands at 38 k-points): 12 s on 16 vCPUs (Intel Xeon).", "r²SCAN single point with band energies (18 atoms, 3×3×3 k-mesh, bands at 3 k-points): 12 s on 4 vCPUs (Intel Xeon).", "Together these used 11 vCPU-minutes."]}}